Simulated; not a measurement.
{"formula": "MgCu2Au8", "space_group": "C2/m", "property": "Mössbauer parameters", "of": {"nucleus": "197Au"}, "method": {"name": "r²SCAN", "program": "dft", "known_error": "Those of linear gold(I) were 11 to 38% too small, and those of square-planar gold(III) up to 1.9 mm/s off, most of all where the measured one is near zero."}, "notes": ["Spin–orbit coupling is left out, which can move the gradients at and beside Au. In our tests it moved some heavy elements' by next to nothing, and Bi's in Bi₂Se₃ by over half.", "Where the asymmetry is near 1, the signs and Vzz's axis say little."], "caution": "Some of these results are doubtful; see the notes after them.", "structure": {"cell": {"a": 14.272, "b": 4.101, "c": 6.516, "beta": 108.7}, "sites": [["Mg", "2a", 0, 0, 0], ["Cu", "4i", 0.2757, 0, 0.3622], ["Au", "4i", 0.1026, 0, 0.461], ["Au", "4i", 0.1809, 0, 0.9247], ["Au", "4i", 0.3552, 0, 0.7958], ["Au", "4i", 0.4539, 0, 0.271]], "relaxed_in": "r²SCAN", "starting_structure": "a calculated one from the Alexandria database"}, "values": {"sites": {"Au1": {"isomer_shift_mm_per_s": null, "quadrupole_splitting_mm_per_s": 0.75, "Vzz_1e21_V_per_m2": 6.21, "asymmetry": 0.94, "Vzz_axis": "at 50° to its shortest bond (to Cu)"}, "Au2": {"isomer_shift_mm_per_s": null, "quadrupole_splitting_mm_per_s": 0.57, "Vzz_1e21_V_per_m2": 4.92, "asymmetry": 0.79, "Vzz_axis": "along its bonds to Au and Mg"}, "Au3": {"isomer_shift_mm_per_s": null, "quadrupole_splitting_mm_per_s": 1.11, "Vzz_1e21_V_per_m2": 9.17, "asymmetry": 0.94, "Vzz_axis": "at 47° to its shortest bond (to Cu)"}, "Au4": {"isomer_shift_mm_per_s": null, "quadrupole_splitting_mm_per_s": -0.66, "Vzz_1e21_V_per_m2": -6.1, "asymmetry": 0.39, "Vzz_axis": "at 52° to its shortest bond (to Cu)"}}}, "ground_state": {"method": "r²SCAN", "program": "dft", "energy_above_hull_meV_per_atom": 13, "magnetic_order": "none"}, "notes_on_the_results": {"notes": ["The parameters are for atoms at rest. Velocities are for the γ ray of 77.3 keV. The splitting has the sign of eQVzz, for the ground level's tabulated quadrupole moment Q of +547 mb (Stone, IAEA, INDC(NDS)-0833, 2021). A site's number counts its element's sites in the structure's order.", "At Au1 the isomer shift comes out as +0.70 mm/s.", "At Au1, a coarser mesh of k-points changes the quadrupole splitting by 0.05 mm/s.", "At Au2 the isomer shift comes out as +0.72 mm/s.", "At Au2, a coarser mesh of k-points changes the quadrupole splitting by 0.05 mm/s.", "At Au3 the isomer shift comes out as +0.92 mm/s.", "At Au3, a coarser mesh of k-points changes the quadrupole splitting by 0.06 mm/s.", "At Au4 the isomer shift comes out as +0.56 mm/s.", "At Au4, a coarser mesh of k-points changes the quadrupole splitting by 0.03 mm/s.", "By Löwdin's projections in the DFT code, Au1's d orbitals hold 9.78 electrons, and dxy + dx²−y² − (dxz + dyz)/2 − dz² is −0.01, with z along the axis of Vzz; Au3's d orbitals hold 9.78 electrons, and dxy + dx²−y² − (dxz + dyz)/2 − dz² is −0.01, with z along the axis of Vzz; Au4's d orbitals hold 9.78 electrons, and dxy + dx²−y² − (dxz + dyz)/2 − dz² is +0.01, with z along the axis of Vzz. These counts move charge from anions to cations, so they compare only between sites with like neighbours, and to about 0.03 electron. A positive imbalance makes Vzz more positive, but uneven p orbitals, which aren't counted, often outweigh it.", "The isomer shift is against a source in Pt, from the density at the nucleus by a straight line that is fitted to the measured shifts of 12 sites. It misses those by nearly a fifth of their range, so the shift isn't given as a value."]}, "run_times": {"this_property": ["r²SCAN single point with electric field gradients (11 atoms, 1,152 k-points): 55 s on 16 vCPUs (Intel Xeon).", "r²SCAN single point with electric field gradients on a coarser k-mesh as a check (11 atoms, 540 k-points): 1.7 min on 4 vCPUs (Intel Xeon).", "r²SCAN single point (11 atoms, 540 k-points): 25 s on 16 vCPUs (AMD EPYC).", "Together these used 28 vCPU-minutes."]}}